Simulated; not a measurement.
{"material": "amorphous B₂Si₂O₇ on monolayer MoS₂", "family": "amorphous insulators on monolayer channels", "design": {"channel": "MoS2", "host": "B", "guest": "Si", "share": 0.5, "nitrogen": 0}, "what": "one cell of amorphous B₂Si₂O₇", "formula": "B22O77Si22", "method": "Quenched from the melt with the learned potential PET-MAD, which also gave the vibrations, and relaxed with its cell in r²SCAN (our DFT code). The gap with vibrations is from one snapshot, so its difference from the gap at rest is noisy. A gap is at Γ. It passes over one filled level for every 20 anions, and up to as many empty ones that are spread over fewer than ten atoms. The optical permittivity is from r²SCAN in VASP.", "check_against_measurements": {"summary": "This method failed its check, against 20 barriers for holes by photoemission on MoS₂ and WS₂ of one or more layers. A change of insulator was 1.31 eV off (root mean square), where 0.5 was allowed and predicting no change gives 1.28. The values were 1.0 eV off, and the worst, one each of TiO₂ and ZnO, 2.5 eV. Three changes of channel on silica were 0.95 eV off, against 0.57. Six conduction edges by internal photoemission were from 0.4 eV too low to 1.4 eV too high. These figures are from before hydrogen was tethered to the anions in the melt. The channel's gap, which the barrier for electrons subtracts, is unchecked, as are the density, the permittivity and the bonds.", "properties": {}}, "caveats": ["By our own rule, a cell is partly crystallised if its cations' strongest Bragg peak is over half a perfect crystal's. Glassy ones have 0.15 to 0.4 of it, and some lie between.", "The hybrid's gaps of these glasses can miss those of real films by about 2 eV either way. Silica's is 9.9 eV against a measured 8.9 (Afanas'ev and Stesmans, 2000)."], "quench_ps": 13.8, "partly_crystallised": false, "density_g_cm3": 1.902, "optical_permittivity_zz": 2.043, "gap_ev": {"r2scan": 6.547, "hse06": 7.624, "dielectric_dependent_pbe0": 10.857, "dielectric_dependent_pbe0_with_vibrations": 10.357}, "cations": {"B": {"anions_around": 3.0, "median_bond_angstrom": 1.365}, "Si": {"anions_around": 4.0, "median_bond_angstrom": 1.62}}, "largest_force_left_ev_angstrom": 0.044, "structure_from_learned_potential": {"lattice_angstrom": [[12.153, 0.0, 0.0], [0.0, 12.153, 0.0], [0.0, 0.0, 12.153]], "sites_fractional": [["B", 0.3988, 0.5442, 0.4366], ["Si", 0.4704, 0.342, 0.7849], ["O", 0.6157, 0.1718, 0.0037], ["B", 0.929, 0.9485, 0.9462], ["O", 0.5374, 0.396, 0.6838], ["O", 0.421, 0.8173, 0.0353], ["O", 0.6988, 0.7171, 0.4715], ["Si", 0.0366, 0.5605, 0.2107], ["Si", 0.1584, 0.6506, 0.0469], ["O", 0.0317, 0.9386, 0.902], ["Si", 0.5882, 0.9847, 0.2544], ["O", 0.1187, 0.8686, 0.5015], ["B", 0.1047, 0.498, 0.7258], ["O", 0.1852, 0.4487, 0.663], ["O", 0.6545, 0.8934, 0.3297], ["O", 0.6298, 0.6784, 0.2741], ["B", 0.279, 0.3861, 0.6737], ["O", 0.3749, 0.6234, 0.9549], ["O", 0.6035, 0.4738, 0.2028], ["Si", 0.746, 0.5984, 0.5175], ["O", 0.9133, 0.0038, 0.043], ["O", 0.2472, 0.9411, 0.9426], ["O", 0.3404, 0.98, 0.6846], ["O", 0.2559, 0.6417, 0.7984], ["O", 0.5448, 0.8967, 0.6455], ["Si", 0.3833, 0.6943, 0.0663], ["O", 0.8582, 0.0784, 0.5379], ["O", 0.2864, 0.7457, 0.3654], ["B", 0.2336, 0.014, 0.6688], ["O", 0.2098, 0.2409, 0.1759], ["O", 0.9651, 0.3816, 0.3653], ["B", 0.7849, 0.1781, 0.7592], ["B", 0.1462, 0.1692, 0.1156], ["O", 0.3207, 0.3094, 0.3647], ["O", 0.1741, 0.8192, 0.7793], ["B", 0.1253, 0.4369, 0.0586], ["O", 0.6393, 0.2862, 0.1801], ["O", 0.8293, 0.5402, 0.4335], ["Si", 0.4134, 0.8711, 0.6675], ["Si", 0.6864, 0.1782, 0.1192], ["O", 0.7575, 0.086, 0.702], ["O", 0.3574, 0.9427, 0.4223], ["O", 0.1123, 0.2529, 0.3687], ["B", 0.3556, 0.6187, 0.8457], ["O", 0.8404, 0.9071, 0.891], ["B", 0.6682, 0.3849, 0.2242], ["O", 0.505, 0.346, 0.479], ["Si", 0.3863, 0.0658, 0.3874], ["O", 0.818, 0.6162, 0.628], ["O", 0.1377, 0.6764, 0.5032], ["O", 0.0938, 0.4698, 0.8344], ["O", 0.3607, 0.9984, 0.0899], ["O", 0.4462, 0.598, 0.7796], ["Si", 0.2279, 0.2308, 0.3078], ["O", 0.9295, 0.198, 0.4105], ["B", 0.0914, 0.3669, 0.8779], ["O", 0.4376, 0.5354, 0.5423], ["O", 0.0738, 0.4419, 0.1581], ["O", 0.4967, 0.2069, 0.8], ["B", 0.9662, 0.2241, 0.8289], ["B", 0.1097, 0.98, 0.5109], ["B", 0.0767, 0.7677, 0.5249], ["Si", 0.5369, 0.4474, 0.5625], ["O", 0.2591, 0.7042, 0.1158], ["Si", 0.5971, 0.2372, 0.889], ["B", 0.9427, 0.103, 0.4686], ["O", 0.4964, 0.7762, 0.41], ["O", 0.4038, 0.1524, 0.4879], ["O", 0.91, 0.5476, 0.2436], ["O", 0.8179, 0.1914, 0.1004], ["O", 0.3597, 0.795, 0.5713], ["O", 0.1657, 0.0288, 0.758], ["O", 0.9436, 0.1776, 0.9277], ["O", 0.1066, 0.3504, 0.9882], ["O", 0.1897, 0.0356, 0.5679], ["O", 0.5454, 0.3647, 0.8979], ["O", 0.288, 0.5412, 0.4223], ["O", 0.032, 0.037, 0.4549], ["O", 0.6703, 0.0676, 0.1914], ["O", 0.8919, 0.2163, 0.7457], ["Si", 0.3733, 0.8137, 0.4401], ["O", 0.9115, 0.7458, 0.7677], ["Si", 0.844, 0.8609, 0.7653], ["Si", 0.929, 0.1364, 0.0527], ["Si", 0.6234, 0.7691, 0.3721], ["O", 0.7157, 0.2328, 0.8274], ["O", 0.0336, 0.1706, 0.1282], ["Si", 0.9365, 0.6653, 0.6631], ["Si", 0.8629, 0.4614, 0.3338], ["O", 0.1925, 0.0938, 0.0459], ["O", 0.0308, 0.5735, 0.6849], ["O", 0.9757, 0.7525, 0.5694], ["O", 0.4697, 0.5504, 0.3504], ["O", 0.3405, 0.3783, 0.7712], ["O", 0.2775, 0.1067, 0.3215], ["O", 0.1187, 0.6017, 0.3061], ["O", 0.5207, 0.9141, 0.1643], ["O", 0.1894, 0.5223, 0.0248], ["B", 0.4331, 0.9115, 0.0954], ["B", 0.8406, 0.0375, 0.6395], ["O", 0.7614, 0.3911, 0.2866], ["O", 0.0606, 0.2819, 0.8107], ["Si", 0.3858, 0.2844, 0.4804], ["O", 0.4213, 0.7898, 0.7743], ["B", 0.4864, 0.6978, 0.7509], ["O", 0.4627, 0.6304, 0.149], ["B", 0.0032, 0.2765, 0.3785], ["B", 0.1884, 0.7236, 0.8366], ["Si", 0.152, 0.9331, 0.8496], ["B", 0.2675, 0.012, 0.0273], ["O", 0.651, 0.5078, 0.5375], ["O", 0.0453, 0.6542, 0.1158], ["O", 0.7215, 0.8492, 0.7165], ["O", 0.1359, 0.7171, 0.9349], ["O", 0.5025, 0.0608, 0.3224], ["B", 0.6193, 0.8211, 0.6863], ["O", 0.5866, 0.7127, 0.7037], ["O", 0.314, 0.3261, 0.5848], ["Si", 0.2067, 0.6416, 0.396], ["Si", 0.5414, 0.5829, 0.2437], ["O", 0.9002, 0.9516, 0.6822]]}, "structure_after_r2scan": {"lattice_angstrom": [[11.514, 0.179, -0.719], [0.179, 11.893, 0.104], [-0.719, 0.104, 13.358]], "sites_fractional": [["B", 0.4087, 0.5384, 0.4535], ["Si", 0.5123, 0.3305, 0.7716], ["O", 0.5876, 0.1537, 0.0043], ["B", 0.9599, 0.9869, 0.9087], ["O", 0.5858, 0.3803, 0.6852], ["O", 0.3379, 0.8113, 0.0918], ["O", 0.7171, 0.7002, 0.4596], ["Si", 0.0191, 0.5742, 0.1915], ["Si", 0.0878, 0.6754, 0.0282], ["O", 0.0576, 0.0274, 0.8729], ["Si", 0.5905, 0.9656, 0.2526], ["O", 0.1162, 0.876, 0.4696], ["B", 0.1513, 0.4826, 0.7238], ["O", 0.2045, 0.4307, 0.6494], ["O", 0.6748, 0.8699, 0.3173], ["O", 0.6246, 0.6503, 0.2806], ["B", 0.3086, 0.3715, 0.6605], ["O", 0.4145, 0.6261, 0.0103], ["O", 0.5612, 0.4444, 0.223], ["Si", 0.7748, 0.5795, 0.5038], ["O", 0.9287, 0.0276, 0.9972], ["O", 0.2807, 0.0446, 0.9401], ["O", 0.321, 0.9477, 0.6416], ["O", 0.2595, 0.6816, 0.8862], ["O", 0.5356, 0.8599, 0.6486], ["Si", 0.3468, 0.6742, 0.1011], ["O", 0.8421, 0.1136, 0.5553], ["O", 0.2758, 0.7485, 0.3399], ["B", 0.2253, 0.0131, 0.6532], ["O", 0.1911, 0.2771, 0.2022], ["O", 0.9795, 0.3724, 0.3406], ["B", 0.7791, 0.1388, 0.7789], ["B", 0.142, 0.2062, 0.1298], ["O", 0.3205, 0.3146, 0.3867], ["O", 0.2115, 0.8685, 0.8362], ["B", 0.0643, 0.4703, 0.0218], ["O", 0.624, 0.2684, 0.1701], ["O", 0.8276, 0.5104, 0.4166], ["Si", 0.3964, 0.8342, 0.634], ["Si", 0.6687, 0.1592, 0.1136], ["O", 0.7441, 0.0765, 0.6976], ["O", 0.357, 0.942, 0.4092], ["O", 0.1144, 0.2196, 0.377], ["B", 0.3702, 0.6369, 0.9119], ["O", 0.888, 0.9153, 0.8546], ["B", 0.65, 0.3668, 0.2177], ["O", 0.5315, 0.3291, 0.4968], ["Si", 0.4042, 0.0611, 0.3796], ["O", 0.8749, 0.6079, 0.5925], ["O", 0.1044, 0.6801, 0.4423], ["O", 0.173, 0.4473, 0.8231], ["O", 0.3448, 0.0099, 0.1123], ["O", 0.4434, 0.6056, 0.8433], ["Si", 0.2281, 0.2381, 0.3177], ["O", 0.9284, 0.2218, 0.4401], ["B", 0.1063, 0.3811, 0.8742], ["O", 0.4548, 0.5188, 0.5524], ["O", 0.0424, 0.4672, 0.12], ["O", 0.5057, 0.1919, 0.7913], ["B", 0.9453, 0.2493, 0.8521], ["B", 0.079, 0.9784, 0.5016], ["B", 0.0877, 0.7715, 0.4992], ["Si", 0.5695, 0.4324, 0.5716], ["O", 0.214, 0.6366, 0.0869], ["Si", 0.6024, 0.2008, 0.8925], ["B", 0.9193, 0.1192, 0.4851], ["O", 0.5037, 0.7746, 0.3926], ["O", 0.4272, 0.1376, 0.4788], ["O", 0.9023, 0.5549, 0.2435], ["O", 0.8029, 0.1696, 0.0937], ["O", 0.3604, 0.7711, 0.5295], ["O", 0.2127, 0.0605, 0.7442], ["O", 0.9242, 0.2444, 0.9499], ["O", 0.1115, 0.3805, 0.9781], ["O", 0.1394, 0.0374, 0.5764], ["O", 0.5924, 0.3408, 0.8819], ["O", 0.292, 0.5545, 0.4321], ["O", 0.9776, 0.0254, 0.4561], ["O", 0.657, 0.0466, 0.1816], ["O", 0.8818, 0.193, 0.7774], ["Si", 0.374, 0.809, 0.415], ["O", 0.9405, 0.7432, 0.7435], ["Si", 0.8602, 0.8565, 0.7463], ["Si", 0.9209, 0.1541, 0.0412], ["Si", 0.6334, 0.7509, 0.3622], ["O", 0.7215, 0.1437, 0.8623], ["O", 0.0265, 0.1821, 0.1273], ["Si", 0.9838, 0.6668, 0.6546], ["Si", 0.8648, 0.4551, 0.3161], ["O", 0.2064, 0.1569, 0.062], ["O", 0.0761, 0.5712, 0.7004], ["O", 0.042, 0.7588, 0.5873], ["O", 0.4839, 0.5346, 0.3815], ["O", 0.3813, 0.3828, 0.7482], ["O", 0.297, 0.1189, 0.3072], ["O", 0.1313, 0.5832, 0.2749], ["O", 0.4988, 0.8897, 0.1837], ["O", 0.0408, 0.5678, 0.9641], ["B", 0.3937, 0.9044, 0.1272], ["B", 0.8255, 0.0442, 0.6336], ["O", 0.7614, 0.3845, 0.2584], ["O", 0.0304, 0.3131, 0.8196], ["Si", 0.4044, 0.2718, 0.4885], ["O", 0.3755, 0.7436, 0.7211], ["B", 0.4655, 0.6806, 0.7706], ["O", 0.41, 0.6191, 0.2034], ["B", 0.0079, 0.2696, 0.3851], ["B", 0.1917, 0.7766, 0.8916], ["Si", 0.1896, 0.0026, 0.8489], ["B", 0.2757, 0.07, 0.039], ["O", 0.6837, 0.4979, 0.5502], ["O", 0.0059, 0.6882, 0.1191], ["O", 0.7264, 0.823, 0.7301], ["O", 0.1024, 0.7808, 0.9529], ["O", 0.5227, 0.044, 0.3267], ["B", 0.6146, 0.7939, 0.7103], ["O", 0.5797, 0.6975, 0.7558], ["O", 0.3399, 0.3012, 0.5867], ["Si", 0.2001, 0.6416, 0.3696], ["Si", 0.5205, 0.5604, 0.2705], ["O", 0.885, 0.9436, 0.6548]]}, "run_times": ["r²SCAN and HSE06 on the channel in our DFT code, 2 runs (3 to 12 atoms): 8 to 30 s each on 16 vCPUs (AMD EPYC, Intel Xeon).", "melt, quench and vibrations of the glass with PET-MAD, 6 runs (121 atoms): 1,122 to 1,188 s each on 4 vCPUs (Intel Xeon).", "r²SCAN relaxation of the glass in our DFT code, 6 runs (121 atoms): 136 to 361 s each on 16 vCPUs (AMD EPYC, Intel Xeon).", "levels of the glass in our DFT code, once with HSE06 and twice with dielectric-dependent PBE0, 6 runs (121 atoms): 180 to 384 s each on 16 vCPUs (AMD EPYC, Intel Xeon).", "melt and quench of the film with PET-MAD, 16 runs (144 atoms): 897 to 1,609 s each on 4 vCPUs (AMD EPYC, Intel Xeon).", "relaxation of the sheet on the film with PET-MAD and D3, 16 runs (180 atoms): 294 to 1,223 s each on 4 vCPUs (AMD EPYC, Intel Xeon).", "r²SCAN+rVV10 relaxation of the stack in our DFT code, 16 runs (180 atoms): 64 to 187 s each on 16 vCPUs (AMD EPYC, Intel Xeon)."]}